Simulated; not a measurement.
{"molecule": "GeH3(OMe)", "what": "The cross section and rate for the ionisation of methoxygermane by electrons, with its polarisability, in the gas", "formula": "CH6GeO", "ligands": {"OMe": "methoxo"}, "about": "Each species is calculated as one molecule in vacuum, in its lowest form found. Molecules are chosen to fill series, and some have never been made.", "series": ["The ions of MH3(OMe), in the gas", "The ions of Ge(OMe)X3, in the gas", "The ions of GeH3X, in the gas", "The ions of GeHₙ(OMe), in the gas", "The ions of GeH₄₋ₙ(OMe)ₙ, in the gas"], "method": {"structure": "The lowest form found of the neutral, a singlet, from starts that the learned potential OrbMol-v2 proposed. It was relaxed in ωB97X-D3(BJ), in PySCF.", "cross_section": "The binary-encounter-Bethe (BEB) model of Kim and Rudd (Phys. Rev. A 50, 3954), a formula with no fitted constant, on the binding and kinetic energies of Hartree–Fock orbitals from PySCF 2.15.1. Those are in def2-TZVP. The level with the largest share (95%) of the orbital that ωB97X-D3(BJ)'s ion lacks is moved to ωB97M-V's vertical ionisation energy, as is any that lies above that, and the others keep Hartree–Fock's energies, which are often too deep. The rates depend strongly on those levels, so they're rougher than the peak. It's the total over all the ions that a collision gives, but leaves out excitation followed by autoionisation. Orbitals of like energies are listed together. Atoms beyond Ne have that basis uncontracted, and SBKJC core potentials, after Huo and Kim (Chem. Phys. Lett. 319, 576). Ionisation from those cores is left out.", "on_G₀W₀'s_levels": "The same sum, on ωB97X-D3(BJ)'s orbitals in that basis, with their binding energies from PySCF's G₀W₀ (density-fitted, by analytic continuation), and with no level moved. Each estimates a band of the photoelectron spectrum, without spin–orbit coupling, though beyond about 20 eV a real band often breaks up into satellites. Levels that DFT puts deeper than 40 eV only keep DFT's energies, and are marked so. A level's make-up is Löwdin's, in the free atoms' orbitals.", "dipole_and_polarisability": "ωB97M-V without its VV10 term, in PySCF, with all electrons in x2c-TZVPPall and diffuse functions. The polarisability is the electronic part alone, from the dipole in small static fields."}, "checks_against_measurements": ["On 13 measured peak cross sections of main-group molecules (etchants, CO2 and halides of Si, Ga, Ge and Sn), BEB on Hartree–Fock's levels is off by a mean of 1.54 Å² (20.6%), and it misses the limits that were set beforehand (20% in values, 50% in their differences, and 85% of those with the right sign). Its mean signed error is -9.8%, and its largest is 3.71 Å². Its differences between related molecules are 38% off, and 10 of the 11 that are clearly not zero have the right sign. On those 13, BEB on G₀W₀'s levels is off by 22.7%, and misses the limits too. On 7 more (alcohols, oxides of nitrogen and C2H2), which are too few to judge, the two are off by 12.5% and 20.6%, or 16.1% and 19.5% with a rough value for SiMe4.", "The rates, and the cross sections away from the peak, aren't checked.", "On 240 measured photoelectron bands up to 20 eV, of 50 small closed-shell molecules with no metal (matched in order), G₀W₀ is off by a mean of 0.24 eV (1.6%) and at most 1.0 eV, which passes the limit of 3% that was set beforehand. On 58 measured first bands of closed shells, many with heavy atoms, G₀W₀ is off by a mean of 0.15 eV (1.3%) and at most 0.5 eV, which passes the limit of 3% that was set beforehand. Radicals' aren't checked.", "On 16 measured polarisabilities (of hydrides, halides, three metallocenes and OsO4), ωB97M-V is off by a mean of 0.31 Å³ (3.6%), which passes the limit of 6% that was set beforehand, as do its trends. It had no case like this one, so this counts as unchecked."], "vertical_ionisation_energy_eV": {"ωB97M-V": 10.13, "PBE0-D3(BJ)": 9.95, "r²SCAN-D4": 9.82, "B2GP-PLYP-D3(BJ)": 10.25, "CCSD(T)": 10.29}, "Hartree–Fock_orbitals_[binding_eV,kinetic_eV,electrons]": [[11.7, 45.4, 2, "moved to the ionisation energy"], [12.4, 43.6, 2], [13.2, 21.1, 4], [16.0, 43.6, 2], [16.8, 32.3, 4], [20.3, 20.1, 2], [24.9, 40.3, 2], [36.0, 68.3, 2], [306.7, 436.0, 2], [558.9, 794.5, 2]], "BEB_cross_section_Å²": {"12 eV": 0.196, "15 eV": 0.979, "20 eV": 2.81, "30 eV": 5.72, "50 eV": 8.08, "70 eV": 8.59, "100 eV": 8.38, "200 eV": 6.65, "500 eV": 3.9, "1000 eV": 2.36}, "its_peak": {"eV": 75, "Å²": 8.61}, "BEB_rate_coefficient_for_Maxwellian_electrons_m³_per_s": {"kT = 2 eV": {"value": 1.5e-16, "with_the_methods'_highest_and_lowest_ionisation_energies": [1.4e-16, 1.7e-16]}, "kT = 3 eV": {"value": 1.4e-15, "with_the_methods'_highest_and_lowest_ionisation_energies": [1.3e-15, 1.5e-15]}, "kT = 5 eV": {"value": 1e-14, "with_the_methods'_highest_and_lowest_ionisation_energies": [9.8e-15, 1e-14]}, "kT = 10 eV": {"value": 5.6e-14, "with_the_methods'_highest_and_lowest_ionisation_energies": [5.5e-14, 5.7e-14]}}, "on_G₀W₀'s_levels": {"G₀W₀_levels_[binding_eV,kinetic_eV,electrons,make-up]": [[10.5, 52.3, 2, "69% O 2p, 24% H 1s"], [11.4, 49.9, 2, "59% O 2p, 23% H 1s"], [12.7, 18.3, 4, "53% H 1s, 34% Ge 4p"], [15.0, 45.1, 2, "48% O 2p, 20% C 2p"], [15.6, 30.5, 4, "44% C 2p, 26% H 1s"], [18.9, 20.2, 2, "39% Ge 4s, 35% H 1s"], [22.4, 40.7, 2, "36% C 2s, 31% H 1s"], [30.7, 68.1, 2, "64% O 2s"], [280.6, 435.6, 2, "99% C 1s", "DFT's"], [522.5, 793.9, 2, "100% O 1s", "DFT's"]], "BEB_cross_section_Å²": {"12 eV": 0.174, "15 eV": 1.1, "20 eV": 3.24, "30 eV": 6.37, "50 eV": 8.83, "70 eV": 9.31, "100 eV": 9.02, "200 eV": 7.12, "500 eV": 4.15, "1000 eV": 2.51}, "its_peak": {"eV": 72, "Å²": 9.31}, "BEB_rate_coefficient_for_Maxwellian_electrons_m³_per_s": {"kT = 2 eV": 1.6e-16, "kT = 3 eV": 1.5e-15, "kT = 5 eV": 1.1e-14, "kT = 10 eV": 6.3e-14}, "agreement": "Its first level, at 10.51 eV, is 4% above ωB97M-V's vertical ionisation energy. Its peak is 8% above that on Hartree–Fock's levels, and its rate at kT = 3 eV is 12% above theirs."}, "in_ωB97M-V": {"dipole_moment_D": 1.2, "mean_polarisability_Å³": 7.38}, "atoms_in_ωB97X-D3(BJ)_Å": "Ge 0.000 0.000 0.000; H -1.178 -0.897 0.377; H 1.219 -0.234 0.910; H 0.413 -0.175 -1.472; C 0.336 2.707 -0.034; O -0.579 1.665 0.239; H 1.229 2.644 0.603; H 0.660 2.703 -1.084; H -0.163 3.658 0.168", "run_times": ["ωB97X-D3(BJ) relaxations of a neutral species, with its vibrations, and its single points in four functionals and with spin–orbit coupling, and its ions at that structure, its Hartree–Fock orbitals and its dipole in small fields, in PySCF (9 atoms): 264 s on 4 vCPUs (AMD EPYC).", "ωB97X-D3(BJ) single points of a neutral and its cation, with the neutral's Hartree–Fock orbitals and G0W0 levels, in PySCF (9 atoms): 36 s on 4 vCPUs (Intel Xeon)."]}